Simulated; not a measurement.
{"formula": "Sr2Cu15Zn2", "space_group": "R-3m", "property": "optical response and colour of a metal", "method": {"name": "r²SCAN", "program": "dft", "known_error": "In our tests on 21 metals, its reflectance near 633 nm missed the measured one by 4 percentage points in the median, but by 19 to 28 in copper, TiN and AuAl₂, and in an earlier test by 38 in VN."}, "notes": ["The spectrum is that of independent particles, without local fields or spin–orbit coupling. The free electrons' damping isn't calculated, but taken as 0.1 eV. The transitions between bands are smeared by 0.1 eV, and their lifetimes, which would smooth peaks and dips, are left out.", "A reflectance is a flat surface's at normal incidence, and the colour is that of its mirror reflection in daylight. They and ε are means over polarisations. The film is free-standing and has that mean ε, and the sunlight is AM1.5G. The sphere is far smaller than the wavelength, and a value for a range is a mean over photon energy.", "r²SCAN puts the filled d bands of Cu too high, so any transitions from them begin too low, in a true metal by some tenths of an eV.", "The lowest plasmon is taken as the first energy at which ε₁ rises through zero with an ε₂ under 2, or under 5 if that zero is sharp. The strongest peak of energy loss can lie far higher. Over 8 eV ε₁ often grazes zero, so the plasmon can be many eV wide, and another zero could have counted. Its energy hasn't been tested against measurement."], "values": {"unscreened_plasma_energy_of_free_electrons_eV": 4.82, "least_unscreened_plasma_energy_over_polarisations_eV": 4.47, "polarisation_of_plasmon_and_onset": "along c", "lowest_plasmon_eV": 10.0, "interband_onset_eV": null, "reflectance_percent": {"450 nm": 59, "550 nm": 63, "633 nm": 74, "650 nm": 76}, "permittivity_at_633_nm": {"ε1": -12, "ε2": 9.0}, "interband_ε2": {"0.5 eV": 148, "0.75 eV": 77, "1 eV": 40, "1.25 eV": 23, "1.5 eV": 14, "2 eV": 8.8, "3 eV": 8.3, "5 eV": 4.3}, "plasmonic_quality_−ε1/ε2_at_633_nm": 1.3, "colour_CIELAB": {"L*": 84, "a*": 5, "b*": 5, "C*": 6}, "sunlight_absorbed_by_an_opaque_piece_percent": 24, "daylight_through_a_10_nm_film_percent": 36, "width_of_hyperbolic_range_eV": 0.0, "absorption_of_a_small_sphere_in_water_um2_per_um3": {"400 to 700 nm": 23, "700 to 1350 nm": 2.3}, "mean_interband_ε2_from_800_to_2500_nm": 51}, "structure": {"cell": {"a": 8.651, "c": 12.604}, "sites": [["Sr", "6c", 0, 0, 0.3483], ["Cu", "9d", 0.5, 0, 0.5], ["Cu", "18f", 0.2897, 0, 0], ["Cu", "18h", 0.1625, 0.8375, 0.1758], ["Zn", "6c", 0, 0, 0.0987]], "relaxed_in": "r²SCAN", "starting_structure": "a calculated one from the Alexandria database"}, "ground_state": {"method": "r²SCAN", "program": "dft", "energy_above_hull_meV_per_atom": 28, "magnetic_order": "none"}, "notes_on_the_results": {"notes": ["The free electrons' plasma energy is 4.82 eV (4.5 across c and 5.5 along c). The plasmon is given for light polarised along c, where the crystal conducts best. That polarisation's ε₁ first rises through zero at 7.11 eV, but with an ε₂ of 2.3 that is too damped to count as a plasmon. With such a loss a zero counts only if its width is under a fifth of its energy, and this one's width is 4.12 eV. The lowest zero that is sharp, or has little loss, is the plasmon at 10.00 eV.", "For light polarised along c, the ε₂ of the transitions between bands is already over 1 at 0.3 eV, the lowest energy that is looked at, so no onset is given. A clear window, in which it stays under 1 just above the plasmon, is looked for only where the plasmon lies under 5 eV.", "At 633 nm, depending on the polarisation, it reflects 71% across c and 79% along c, a contrast of 9 points by the unrounded values.", "The absorption of a small sphere of it in water has no strong, clear peak between 0.5 and 5 eV, but rises to 104 μm² per μm³ by 5 eV. The sphere's plasmon needs ε₁ near −3.5 and a small ε₂.", "From 7.11 eV to 7.51 eV, ε₁ is negative for one polarisation and positive for another. But to count as hyperbolic it has to be larger in size than ε₂ in both, and no such range is 0.05 eV wide. Within that stretch it comes nearest at 7.30 eV, where ε is −0.15 + 2.1i across c and 0.17 + 2.4i along c."]}, "run_times": {"this_property": ["r²SCAN single point with independent-particle optics (19 atoms, 256 k-points, 94 empty bands, k·p interpolation between the k-points): 61 min on 16 vCPUs (AMD EPYC)."]}}